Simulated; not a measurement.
{"formula": "BaAsSe3", "space_group": "P2_1/c", "property": "lattice thermal conductivity", "of": {"temperature_K": 300}, "method": {"name": "the phonons' Boltzmann equation with three-phonon, four-phonon and isotope scattering, and wave-like tunnelling between branches, on forces from r²SCAN+rVV10", "program": "The DFT code, phono3py 4.13 and FourPhonon 1.3, with our own scripts for the force constants", "known_error": "In our test of r²SCAN near 300 K on 44 crystals that are bonded in three dimensions, it lay typically 13% above single crystals' measured values and 50% above polycrystals', and one in ten was off by a factor of 2."}, "notes": ["The crystal is taken as perfectly ordered, and any mixing of its elements on one kind of site, as in a solid solution, would usually lower the conductivity, and greatly if their masses differ widely.", "The conductivity is a mean over directions, for the perfect lattice as it is at 0 K, whether or not that survives to this temperature.", "The force constants were fitted to the forces in 70 randomly displaced supercells, with Born charges found by perturbation theory with r²SCAN.", "The strongest bonds set the cubic forces' share, which says little of a loosely held atom.", "The carriers' medians are weighted by the heat that each mode carries, and that of the free path needn't be the product of the other two. These medians follow whichever modes still carry the heat, so more scattering can raise them.", "Branches are counted from the lowest at each wavevector.", "The phonons' mesh has 315 wavevectors, and a listed mode's share of the heat is that of all its equivalent wavevectors together. The modes nearest Γ also stand for the longer waves that the mesh misses, so their shares, and those of the lowest frequencies, depend on the mesh.", "Tunnelling between branches is in the conductivity, and is left out of the shares of the heat and of the medians.", "An element's sites are numbered in the order in which the structure lists them.", "Wavevectors q are in the reciprocal axes of the conventional cell.", "The remaining notes are on the crystal's structure and ground state.", "The gap in r²SCAN+rVV10 is typically 20 to 30% too narrow, by our tests."], "structure": {"cell": {"a": 7.187, "b": 8.158, "c": 12.392, "beta": 124.15}, "sites": [["Ba", "4e", 0.207, 0.1025, 0.2495], ["As", "4e", 0.1257, 0.614, 0.067], ["Se", "4e", 0.1269, 0.1938, 0.9536], ["Se", "4e", 0.2936, 0.7083, 0.965], ["Se", "4e", 0.3602, 0.5047, 0.2722]], "relaxed_in": "r²SCAN+rVV10", "starting_structure": "a calculated one from the Alexandria database"}, "values": {"conductivity_W_per_m_K": 0.91, "conductivity_by_axis_W_per_m_K": {"a": 0.85, "b": 0.8, "c": 1.1}, "principal_conductivities_W_per_m_K": [0.8, 0.81, 1.1], "isotopically_pure_conductivity_W_per_m_K": 0.91, "conductivity_in_100_nm_grains_W_per_m_K": 0.69, "conductivity_by_axis_within_one_100_nm_grain_W_per_m_K": {"a": 0.63, "b": 0.6, "c": 0.82}, "frequency_below_which_heat_is_carried_in_100_nm_grains_cm-1": {"50%": 26, "90%": 79}, "percent_of_heat_by_the_lowest_three_branches_in_100_nm_grains": 67, "lattice_thermal_diffusivity_mm2_per_s": 0.69, "isochoric_heat_capacity_MJ_per_m3_K": 1.32, "heat_carriers": {"median_free_path_nm": 26, "median_speed_km_per_s": 1.5, "median_lifetime_ps": 14, "percent_of_heat_capacity_that_carries_half_the_heat": 0.58}, "frequency_below_which_heat_is_carried_cm-1": {"50%": 22, "90%": 65}, "percent_of_heat_by_frequency_cm-1": {"0 to 10": 9, "10 to 20": 34, "20 to 30": 26, "30 to 40": 10, "40 to 50": 6, "50 to 60": 4, "60 to 70": 3, "70 to 80": 2, "80 to 90": 2, "90 to 100": 1, "over 100": 4}, "percent_of_heat_by_branch": {"1": 25, "2": 28, "3": 23, "4": 3, "5": 3, "6": 2, "7 to 60": 17}, "modes_that_carry_the_most_heat": [{"branch": 2, "at": "q = (1/9, 0, 0)", "equivalent_wavevectors": 2, "frequency_cm-1": 9, "speed_km_per_s": 2.2, "lifetime_ps": 74, "percent_of_heat": 3.6}, {"branch": 3, "at": "q = (0, 1/7, 0)", "equivalent_wavevectors": 2, "frequency_cm-1": 15, "speed_km_per_s": 2.5, "lifetime_ps": 50, "percent_of_heat": 3.1}, {"branch": 3, "at": "q = (0, 0, 1/5)", "equivalent_wavevectors": 2, "frequency_cm-1": 19, "speed_km_per_s": 2.8, "lifetime_ps": 32, "percent_of_heat": 2.6}, {"branch": 3, "at": "q = (1/9, 0, −1/5)", "equivalent_wavevectors": 2, "frequency_cm-1": 20, "speed_km_per_s": 3.2, "lifetime_ps": 25, "percent_of_heat": 2.5}, {"branch": 2, "at": "q = (1/9, 1/7, 0)", "equivalent_wavevectors": 4, "frequency_cm-1": 15, "speed_km_per_s": 2.2, "lifetime_ps": 28, "percent_of_heat": 2.5}, {"branch": 3, "at": "q = (1/9, 1/7, 0)", "equivalent_wavevectors": 4, "frequency_cm-1": 24, "speed_km_per_s": 2.6, "lifetime_ps": 19, "percent_of_heat": 2.3}, {"branch": 3, "at": "q = (1/9, 0, 0)", "equivalent_wavevectors": 2, "frequency_cm-1": 19, "speed_km_per_s": 3.0, "lifetime_ps": 25, "percent_of_heat": 2.2}, {"branch": 2, "at": "q = (1/9, 1/7, −1/5)", "equivalent_wavevectors": 4, "frequency_cm-1": 12, "speed_km_per_s": 1.6, "lifetime_ps": 45, "percent_of_heat": 2.1}], "heat_capacity_weighted_anharmonic_linewidth_percent_of_frequency": 2.3, "cubic_forces_at_classical_thermal_displacements_percent_of_harmonic": 19, "four_phonon_percent_of_heat_carrying_phonons_scattering": 10, "tunnelling_percent_of_conductivity": 14}, "ground_state": {"method": "r²SCAN+rVV10", "program": "dft", "energy_above_hull_meV_per_atom": 11, "magnetic_order": "none"}, "notes_on_the_results": {"notes": ["The direction of the lowest principal value lies along b.", "The conductivity would be 11% higher without four-phonon scattering, and unchanged in the relaxation-time approximation.", "Our own correction for the longest sound waves, which phono3py's mesh samples poorly, gives 15% of the conductivity.", "The grains' walls are taken to scatter every phonon. The conductivity in grains includes 0.13 W/(m K) of tunnelling, which was calculated again with the walls' scattering added to the modes' widths. The values by axis within one grain include tunnelling.", "Tunnelling isn't calculated again for the mean values without four-phonon scattering and with one isotope of each element, but is held at 0.13 W/(m K).", "By the fitted force constants, the lowest optical mode at Γ is 46 cm⁻¹, with 48% of its kinetic energy on Ba and 48% on Se (21% on Se1 and 15% on Se2); and the lowest mode of the waves that double the cell, at q = (1/2, 0, 0), is 22 cm⁻¹, with 50% of its kinetic energy on Se (28% on Se3 and 13% on Se1), 34% on Ba and 17% on As. Under 40 cm⁻¹ the fit can be off by tens of cm⁻¹, and can hide a weak instability. A mode can be low because its atoms are heavy, so these shares needn't show which atom is held most loosely.", "A separate calculation of its harmonic spectrum, by frozen waves, found no imaginary mode at its own wavevectors."]}, "run_times": {"this_property": ["Drawing of randomly displaced supercells: 2 s on 4 vCPUs (AMD EPYC).", "r²SCAN+rVV10 single point, 74 runs: from 15 s (60 atoms, 4 k-points) to 1.9 min (60 atoms, 18 k-points) on 16 vCPUs, summing to 61 min.", "r²SCAN DFPT permittivity and Born charges with their ground state (20 atoms, 24 k-points, further k-points of its own for the field's response): 40 s on 16 vCPUs (AMD EPYC).", "phono3py and FourPhonon, phonon Boltzmann transport with three-phonon scattering and randomly sampled four-phonon processes, after a fit of force constants to given forces (20 atoms, 315 three-phonon q-points): 7.0 min on 16 vCPUs (AMD EPYC).", "Together these used 18 vCPU-hours."]}}